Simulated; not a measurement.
{"formula": "CuMg2GaS4", "space_group": "I-42m", "property": "point defect", "of": {"defect": "Co on Mg's site"}, "method": {"name": "r²SCAN supercell at one k-point, searched from several starting structures in PBEsol, corrected for its size, and set against HSE06's band edges", "program": "VASP 6.6.1, with our DFT code for the band edges and the permittivity, and pydefect 0.10.1 for the correction", "known_error": "Twenty-nine levels of Ti to Cu, nearly all in tetrahedral semiconductors, were 0.2 eV from measured ones on average, but both in gaps of over 3.5 eV were 0.8 too high; formation energies were 0.5 eV off for Schottky and Frenkel pairs, nearly all in halides, and a like calculation of neutral oxygen vacancies was 0.8 eV off."}, "notes": ["Charges from +3 to −3 were calculated, in a supercell of 48 atoms whose images lie 10.3 Å apart. There, at one mean-value k-point, away from Γ, VASP relaxed 34 defect structures with PBEsol, and then, with r²SCAN, the best at each charge that the defect held. A relaxation stops, often at its first step in the second functional, once it is predicted to gain under 4 meV more in the first or 8 meV in the second, and that gain is counted. One that runs out of steps may have up to 50 meV left. The size correction (after Kumagai and Oba) uses a static permittivity of 7.5 to 7.7 by axis.", "The remaining notes are on the crystal's structure and ground state.", "r²SCAN puts Cu's and Ag's filled d levels too high, so such a compound's gap is typically 0.6 to 1.1 eV too narrow, and can close."], "caution": "Some of these results are doubtful; see the notes after them.", "values": {"host_band_gap_eV": 2.96, "stable_charges": [0, -1], "further_charges_may_be_stable": true, "transition_levels": [{"charges": "0/-1", "above_valence_band_eV": 2.49, "below_conduction_band_eV": 0.47}], "formation_energy_with_fermi_level_at_valence_band_top_eV": {"+3": 0.62, "0": -0.08, "-1": 2.41}, "formation_energy_with_fermi_level_in_mid_gap_eV": -0.08, "growth_for_these_energies": {"favours_the_defect": "most", "chemical_potentials_from_elements_at_0_K_eV": {"Co": 0.0, "Mg": -2.33}, "in_equilibrium_with": ["the phases into which the crystal would decompose, in its place", "solid MgS from the Materials Project", "solid CoS from our own calculations"]}, "unpaired_electrons": {"0": 3, "-1": 2}, "capture_of_a_carrier": {"charge_before": -1, "captures": "hole", "zero_phonon_line_eV": 2.49, "relaxation_energy_eV": 0.24, "mean_phonon_energy_meV": 30, "huang_rhys_factor": 8.1, "classical_barrier_to_nonradiative_capture_eV": 5.24, "emission_peak_if_radiative_eV": 2.25, "emission_width_at_300_K_eV": 0.28}}, "structure": {"cell": {"a": 5.494, "c": 10.919}, "sites": [["Cu", "2a", 0, 0, 0], ["Mg", "4d", 0, 0.5, 0.25], ["Ga", "2b", 0, 0, 0.5], ["S", "8i", 0.2464, 0.2464, 0.384]], "relaxed_in": "r²SCAN", "starting_structure": "a calculated one, made by putting other elements into a structure from the Materials Project or the Crystallography Open Database and relaxing it with the learned potential PET-OMat"}, "ground_state": {"method": "r²SCAN", "program": "our DFT code", "energy_above_hull_meV_per_atom": 38, "magnetic_order": "none"}, "notes_on_the_results": {"notes": ["Aligned by the mean electrostatic potential, HSE06's valence-band top lies 0.77 eV below r²SCAN's, and its conduction-band bottom 0.13 eV above r²SCAN's, whose gap is 2.06 eV with the supercell's settings. Unless it is said below, a deep level stays put while those edges move, so its depth changes by that edge's shift.", "It isn't clear whether one of its orbitals shifts with a band edge from r²SCAN to HSE06, which leaves its donor level (between 2.43 and 2.96 eV below the conduction-band bottom) unsettled.", "At a charge of 0, with three unpaired electrons and 87% of the atoms' spin on one Co, it has 4 S at 2.31 Å, where Mg had 4 S at 2.43 Å. At a charge of −1, with two unpaired electrons and 94% of the atoms' spin on one Co, it has 4 S at 2.28 to 2.34 Å, where Mg had 4 S at 2.43 Å.", "These energies put the crystal 38 meV per atom above its competing phases of other formulas, so it is taken as level with them, which narrows the chemical potentials' range or fixes them.", "At a charge of −1 the defect can capture a hole from the valence-band top, which frees 2.49 eV. The atoms then move, by 1.9 amu^½ Å in mass-weighted distance, and give 0.24 eV to phonons, so the emission peaks at 2.25 eV. Of that relaxation, 0.12 eV is the correction for the cell's size, mostly for the ions' polarisation beyond it. The motion and its forces are only those within the cell. By the forces that set off that motion, the phonons' mean energy is 30 meV, and so the Huang–Rhys factor is 8.1. That makes the band 0.20 eV wide at half its height in the cold, and 0.28 eV at 300 K. The two states' parabolas cross 5.2 eV up, which is the classical barrier to capture without light. Any error in HSE06's gap passes into these energies. Stiff modes rule the phonons' mean energy, so the Huang–Rhys factor is a lower bound. This isn't the light of a transition within Co's own d or f shells, which wasn't calculated. In our tests in GaN, this method's emission peaks were 0.15 to 0.9 eV too low.", "Where Co has a partly filled d or f shell, its levels are less sure, since r²SCAN misplaces such a shell. At a charge of +3 a state with four unpaired electrons lay lowest in PBEsol, but had some of its charge in a band. So the one that was kept, with no unpaired electrons, may be an excited state, and that charge more stable than it seems.", "These numbers aren't settled, and are only for information. With the Fermi level at the valence-band top, the formation energy came out at 0.16 eV at a charge of +1.", "With the Fermi level at the valence-band top, the formation energy is 6.38 eV at a charge of −2 and 11.11 eV at −3. By these runs those charges are never stable, and in a larger cell the defect may not keep them.", "With the Fermi level less than 0.55 eV below the conduction-band bottom its energy is below zero, so it would form until it had pushed the Fermi level back. When neutral it costs about nothing, so it mixes freely with the host.", "The size correction reaches 1.8 eV, so the energy at a charge of +3 is less sure. Only the nearest neighbours are listed, so longer bonds may be left out. HSE06 often makes so wide a gap too narrow, by a few tenths of an eV or, in the widest, by over 2 eV, so levels may lie further from one edge or both than is given, and one just inside the true gap may be missed. The edges' error also passes into the formation energies of charged states, and of those with a shallow or localised carrier."]}, "run_times": {"this_property": ["Our DFT code, r²SCAN single point (8 atoms, 75 k-points): 9 s on 4 vCPUs (Intel Xeon Platinum 8124M).", "Our DFT code, HSE06 single point with band energies (8 atoms, 75 k-points, bands at 2 k-points): 36 s on 16 vCPUs (AMD EPYC).", "Our DFT code, r²SCAN single point with band energies (8 atoms, 147 k-points, bands at 4 k-points): 6 s on 4 vCPUs (Intel Xeon 6975P-C).", "Our DFT code, r²SCAN DFPT Γ-point phonons, permittivity and Born charges with their ground state (8 atoms, 5×5×5 k-mesh, further k-points of its own for the field's response): 28 s on 16 vCPUs (AMD EPYC).", "pydefect, finite-size charge corrections, 38 runs: 1 to 3 s each on 4 vCPUs, summing to 92 s.", "Its runs, timed or not, include those on the perfect crystal, and any on an element, but not those behind its hull of competing phases."]}}